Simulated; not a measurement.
{"formula": "Zr3CoAl3Ge2", "space_group": "P-62m", "property": "magnetocrystalline anisotropy and orbital moments", "method": {"name": "r²SCAN with spin–orbit coupling, in the projected form, by second variation, summed by tetrahedra", "program": "dft", "known_error": "On 20 ferromagnetic metals in our tests, given their measured structures and orders, it had the measured easy direction for 16 and the anisotropy constant within a factor of two for 10, but another order can reverse its sign. r²SCAN has no unique form for spins that can tilt. On 60 random magnets with small cells, in the DFT code but with smearing, older PAW data and coarser k-meshes, the spin–orbit part in its multicollinear form, which we trust less, differed from the projected form's by a median of 21%, and had the other sign for 6. In the projected form, second variation came within 10% of self-consistent runs for 56 of the 58 of those that had both."}, "notes": ["The anisotropy is for 0 K, and includes the dipolar energy. We haven't tested the orbital moments against measurements.", "The remaining notes are on the crystal's structure and ground state.", "r²SCAN puts the magnetic metals Cr, Fe and Co too low in energy beside many of their compounds, so one that has been made can seem unstable, most of all where that element is among its competing phases.", "r²SCAN can give a metal moments that are too large, or that the real one lacks, and can choose the wrong order."], "values": {"anisotropy_constant_MJ_per_m3": 0.13, "anisotropy_energy_meV_per_magnetic_atom": 0.12, "easy_axis": "c", "direction_is_clear_of_the_k_point_error": true, "spin_magnetisation_T": 0.11, "orbital_moments_μB": {"spins along c": {"Zr": -0.012, "Co": 0.042}, "spins along a": {"Zr": -0.005, "Co": 0.054}}}, "structure": {"cell": {"a": 6.715, "c": 3.896}, "sites": [["Zr", "3f", 0.3899, 0, 0], ["Co", "1a", 0, 0, 0], ["Al", "3g", 0.766, 0, 0.5], ["Ge", "2d", "1/3", "2/3", 0.5]], "relaxed_in": "r²SCAN", "starting_structure": "a calculated one from the Alexandria database"}, "ground_state": {"method": "r²SCAN", "program": "dft", "energy_above_hull_meV_per_atom": 22, "magnetic_order": "ferromagnetic"}, "notes_on_the_results": {"notes": ["Spin–orbit coupling is added to the collinear state by second variation. In r²SCAN the spin moments within atomic spheres are Zr 0.07, Co 1.02 μB.", "The easy axis is c. Spins at right angles to it, along a, cost 0.123 meV per magnetic atom more, so K = 0.130 MJ/m³, to within about 0.046 from the k-points and how they are summed.", "In meV per magnetic atom, the energy along a less that along c is made of +0.125 from spin–orbit coupling in second variation with smearing, −0.002 from removing the smearing and +0.001 from the dipolar fields between the atoms (without a sample's shape). Half the change in each element's spin–orbit energy is Zr +0.151, Co −0.017, Al −0.005, Ge +0.001. That splits what two elements cause together equally between them, and would add up to the first part if second order were exact.", "Orbital moments are means over a site's atoms, projected on orthogonalised (Löwdin) atomic orbitals, in second variation, and positive where parallel to the atom's spin.", "The anisotropy field 2|K|/M would be 2.85 T and the hardness 3.53, but no field, magnetic hardness or energy product is given as a value where μ₀M is under 0.2 T.", "The dipolar part is summed over the spin density of the run without spin–orbit coupling. It leaves out each atom's field on itself, taking an atom to be all the points that lie nearest to it.", "In its projected form, r²SCAN sees the spin density only along the direction that is being tested, so a tilt of the spins away from that direction has no exchange field.", "The finest k-mesh has 2,880 points. The directions' energies are summed on it by tetrahedra, which have no smearing but converge more slowly with the k-mesh. The density, the spin and orbital moments and the elements' shares have a Gaussian smearing of 0.1 eV. The PAW data and the cutoff, of 561 eV, are the defaults of the DFT code."]}, "run_times": {"this_property": ["r²SCAN single point (9 atoms, 360 k-points, spin-polarised): 46 s on 4 vCPUs (Intel Xeon).", "NumPy and SciPy, dipolar sum over the spin density: 9 s on 4 vCPUs (Intel Xeon).", "r²SCAN single point with force-theorem magnetic anisotropy, continued from the converged state (9 atoms, 360 k-points, 2,880-point k-mesh for the non-self-consistent bands, spin-polarised): 5.8 min on 4 vCPUs (Intel Xeon).", "Together these used 27 vCPU-minutes."]}}